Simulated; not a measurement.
{"formula": "Na3PbIn3Br8", "space_group": "R-3m", "property": "electric field gradients and quadrupole couplings", "method": {"name": "r²SCAN+rVV10", "program": "dft", "known_error": "In our tests on 74 crystals, 83 quadrupole couplings of various elements lay typically 10% from the measured ones, and within 25% four times in five, though small ones can be far off."}, "notes": ["The gradients are for atoms at rest. Vzz is the tensor's principal value of largest size. A coupling is the size of eQVzz/h, for the isotope's tabulated quadrupole moment Q (Stone, IAEA, INDC(NDS)-0833, 2021). A site's number counts its element's sites in the structure's order.", "Spin–orbit coupling is left out, which can move the gradients at and beside Pb and In. In our tests it moved some heavy elements' by next to nothing, and Bi's in Bi₂Se₃ by over half.", "We haven't compared a gradient at Pb with measurement, so the known error doesn't cover it.", "The remaining notes are on the crystal's structure and ground state.", "Without spin–orbit coupling, the gap in r²SCAN+rVV10 of a halide of Tl or Pb is typically about 10% too narrow."], "values": {"sites": {"Na": {"Vzz_1e21_V_per_m2": -0.088, "asymmetry": 0.27, "isotope": "23Na", "quadrupole_coupling_size_MHz": 0.221, "highest_NQR_line_MHz": 0.112}, "Pb": {"Vzz_1e21_V_per_m2": 1.89, "asymmetry": 0.0}, "In": {"Vzz_1e21_V_per_m2": -1.98, "asymmetry": 0.02, "isotope": "115In", "quadrupole_coupling_size_MHz": 36.9, "highest_NQR_line_MHz": 6.16}, "Br1": {"Vzz_1e21_V_per_m2": 2.2, "asymmetry": 0.0, "Vzz_axis": "along c", "isotope": "79Br", "quadrupole_coupling_size_MHz": 16.4, "highest_NQR_line_MHz": 8.2}, "Br2": {"Vzz_1e21_V_per_m2": 3.94, "asymmetry": 0.62, "Vzz_axis": "towards a neighbouring Pb", "isotope": "79Br", "quadrupole_coupling_size_MHz": 29.4, "highest_NQR_line_MHz": 15.6}}}, "structure": {"cell": {"a": 8.569, "c": 22.84}, "sites": [["Na", "9d", 0.5, 0, 0.5], ["Pb", "3b", 0, 0, 0.5], ["In", "9e", 0.5, 0, 0], ["Br", "6c", 0, 0, 0.2383], ["Br", "18h", 0.1629, 0.8371, 0.0933]], "relaxed_in": "r²SCAN+rVV10", "starting_structure": "a calculated one from the Alexandria database"}, "ground_state": {"method": "r²SCAN+rVV10", "program": "dft", "energy_above_hull_meV_per_atom": 53, "magnetic_order": "none"}, "notes_on_the_results": {"notes": ["By Löwdin's projections, Br1's p orbital along the axis of Vzz holds 1.83 electrons, and the two across it 1.86 each on average; Br2's p orbital along the axis of Vzz holds 1.79 electrons, and the two across it 1.85 each on average. These counts move charge from anions to cations, so they compare only between sites with like neighbours, and to about 0.03 electron. In our tests an imbalance of under 0.2 electron followed the gradient poorly."]}, "run_times": {"this_property": ["r²SCAN+rVV10 single point with electric field gradients (15 atoms, 108 k-points): 29 s on 4 vCPUs (Intel Xeon).", "r²SCAN+rVV10 single point (15 atoms, 108 k-points): 42 s on 4 vCPUs (Intel Xeon).", "Together these used 4.7 vCPU-minutes."]}}